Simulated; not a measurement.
{"formula": "CsC2N5", "space_group": "C2/c", "property": "electric field gradients and quadrupole couplings", "method": {"name": "r²SCAN", "program": "dft", "known_error": "In our tests on 74 crystals, 83 quadrupole couplings of various elements lay typically 10% from the measured ones, and within 25% four times in five, though small ones can be far off."}, "notes": ["The gradients are for atoms at rest. Vzz is the tensor's principal value of largest size. A coupling is the size of eQVzz/h, for the isotope's tabulated quadrupole moment Q (Stone, IAEA, INDC(NDS)-0833, 2021). A site's number counts its element's sites in the structure's order.", "The remaining notes are on the crystal's structure and ground state.", "The gap in r²SCAN is typically 20 to 30% too narrow, by our tests."], "structure": {"cell": {"a": 8.424, "b": 11.095, "c": 6.908, "beta": 120.76}, "sites": [["Cs", "4e", 0, 0.1122, 0.25], ["C", "4e", 0, 0.5779, 0.25], ["C", "4e", 0, 0.7052, 0.25], ["N", "4e", 0, 0.8095, 0.25], ["N", "8f", 0.0871, 0.3981, 0.2758], ["N", "8f", 0.147, 0.4894, 0.7937]], "relaxed_in": "r²SCAN", "starting_structure": "a measured one from the Crystallography Open Database"}, "values": {"sites": {"Cs": {"Vzz_1e21_V_per_m2": 5.12, "asymmetry": 0.12, "isotope": "133Cs", "quadrupole_coupling_size_MHz": 0.425, "highest_NQR_line_MHz": 0.091}, "C1": {"Vzz_1e21_V_per_m2": 0.4, "asymmetry": 0.63}, "C2": {"Vzz_1e21_V_per_m2": -3.52, "asymmetry": 0.08}, "N1": {"Vzz_1e21_V_per_m2": -7.94, "asymmetry": 0.2, "Vzz_axis": "along b (towards a neighbouring C)", "isotope": "14N", "quadrupole_coupling_size_MHz": 3.92, "highest_NQR_line_MHz": 3.14}, "N2": {"Vzz_1e21_V_per_m2": -8.92, "asymmetry": 0.48, "Vzz_axis": "at 53° to its shortest bond (to N)", "isotope": "14N", "quadrupole_coupling_size_MHz": 4.41, "highest_NQR_line_MHz": 3.84}, "N3": {"Vzz_1e21_V_per_m2": -8.55, "asymmetry": 0.33, "Vzz_axis": "at 62° to its shortest bond (to N)", "isotope": "14N", "quadrupole_coupling_size_MHz": 4.23, "highest_NQR_line_MHz": 3.52}}}, "ground_state": {"method": "r²SCAN", "program": "dft", "energy_above_hull_meV_per_atom": 246, "magnetic_order": "none"}, "notes_on_the_results": {"notes": ["By Löwdin's projections, N1's p orbital along the axis of Vzz holds 1.46 electrons, and the two across it 1.11 each on average; N2's p orbital along the axis of Vzz holds 1.46 electrons, and the two across it 1.07 each on average; N3's p orbital along the axis of Vzz holds 1.51 electrons, and the two across it 1.11 each on average. These counts move charge from anions to cations, so they compare only between sites with like neighbours, and to about 0.03 electron. In our tests such counts followed large changes of a gradient, but not always those of about 10%."]}, "run_times": {"this_property": ["r²SCAN single point with electric field gradients (16 atoms, 150 k-points): 6 s on 16 vCPUs (AMD EPYC).", "r²SCAN single point (16 atoms, 150 k-points): 10 s on 16 vCPUs (AMD EPYC).", "Together these used 4.3 vCPU-minutes."]}}